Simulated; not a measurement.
{"formula": "C16H16NO2Ru", "space_group": "P-1", "property": "effective masses", "method": {"name": "r²SCAN+rVV10 without spin–orbit coupling or phonons, as the bare bands' conductivity masses, averaged over each edge's carriers at 300 K", "program": "The DFT code and BoltzTraP2 26.3.1"}, "notes": ["A carrier's mass is the harmonic mean over directions.", "The distance to the next band is the least at one k-point, among the states within 0.1 eV of the edge.", "A density-of-states mass gives the effective density of states at 300 K, and can lie under the conductivity mass where a band isn't parabolic.", "Values are capped at 50 mₑ. A heavier mass is only rough, and the interpolation's noise can make it far too light.", "Coordinates of k are in the reciprocal axes of the conventional cell.", "The remaining notes are on the crystal's structure and ground state.", "In a crystal of molecules, the gap in r²SCAN+rVV10 was typically 35 to 45% narrower than by G₀W₀ in our tests."], "structure": {"cell": {"a": 7.604, "b": 8.421, "c": 11.966, "alpha": 104.91, "beta": 101.6, "gamma": 108.55}, "sites": [["N", "2i", 0.2121, 0.2925, 0.3702], ["H", "2i", 0.0032, 0.6166, 0.7259], ["H", "2i", 0.0529, 0.5842, 0.4464], ["H", "2i", 0.0621, 0.7978, 0.5199], ["H", "2i", 0.1421, 0.7579, 0.3896], ["H", "2i", 0.0699, 0.1223, 0.7114], ["H", "2i", 0.1251, 0.1904, 0.183], ["H", "2i", 0.1641, 0.0799, 0.5886], ["H", "2i", 0.2083, 0.8709, 0.9447], ["H", "2i", 0.3124, 0.539, 0.5742], ["H", "2i", 0.3273, 0.0108, 0.1706], ["H", "2i", 0.3261, 0.2092, 0.7364], ["H", "2i", 0.4713, 0.4666, 0.6571], ["H", "2i", 0.4934, 0.497, 0.8836], ["H", "2i", 0.4639, 0.9811, 0.6353], ["H", "2i", 0.4677, 0.7891, 0.4385], ["H", "2i", 0.513, 0.7979, 0.0423], ["Ru", "2i", 0.1268, 0.4892, 0.935], ["C", "2i", 0.0339, 0.7009, 0.4313], ["C", "2i", 0.1171, 0.2733, 0.9479], ["C", "2i", 0.1328, 0.6231, 0.7878], ["C", "2i", 0.1669, 0.5914, 0.1161], ["C", "2i", 0.171, 0.3464, 0.6502], ["C", "2i", 0.1843, 0.18, 0.674], ["C", "2i", 0.2159, 0.1905, 0.2656], ["C", "2i", 0.2216, 0.4979, 0.767], ["C", "2i", 0.2413, 0.7579, 0.904], ["C", "2i", 0.3282, 0.422, 0.5908], ["C", "2i", 0.3236, 0.2977, 0.4744], ["C", "2i", 0.3288, 0.0894, 0.2583], ["C", "2i", 0.3903, 0.5597, 0.8723], ["C", "2i", 0.4034, 0.7207, 0.9549], ["C", "2i", 0.4404, 0.1988, 0.4753], ["C", "2i", 0.4436, 0.0938, 0.366], ["O", "2i", 0.1198, 0.141, 0.9584], ["O", "2i", 0.3, 0.6625, 0.2068]], "relaxed_in": "r²SCAN+rVV10", "starting_structure": "a measured one from the Crystallography Open Database"}, "values": {"electron_mass_mₑ": 26, "electron_masses_by_direction_mₑ": {"at 3° from a": 9.8, "at 12° from the normal to the ab plane": "over 50", "at 9° from the normal to the ac plane": "over 50"}, "electron_density_of_states_mass_mₑ": 12, "effective_density_of_conduction_states_at_300_K_per_cm3": 1e+21, "conduction_bottom_at": "zone-boundary point k = (0.5, 0, 0)", "distance_to_the_next_conduction_band_eV": 0.4, "hole_mass_mₑ": 17, "hole_masses_by_direction_mₑ": {"at 10° from a": 7.3, "at 12° from b": 39, "at 9° from the normal to the ab plane": "over 50"}, "hole_density_of_states_mass_mₑ": 9.5, "effective_density_of_valence_states_at_300_K_per_cm3": 7.4e+20, "valence_top_at": "zone-boundary point k = (0.5, 0, 0)", "distance_to_the_next_valence_band_eV": 0.77}, "ground_state": {"method": "r²SCAN+rVV10", "program": "dft", "energy_above_hull_meV_per_atom": 169, "magnetic_order": "none"}, "notes_on_the_results": {"notes": ["Electrons, whose edge lies at the zone-boundary point k = (0.5, 0, 0): 9.78 mₑ at 3° from a, 110 at 12° from the normal to the ab plane and 300 at 9° from the normal to the ac plane, with a harmonic mean of 26.2. Their density-of-states mass, with all bands and valleys, is 11.6 mₑ. At the edge's own wavevector, the next band lies 0.42 eV higher. Among the states within 0.1 eV of the edge, that vertical distance falls to about 0.40 eV.", "Holes, whose edge lies at the zone-boundary point k = (0.5, 0, 0): 7.29 mₑ at 10° from a, 38.6 at 12° from b and 100 at 9° from the normal to the ab plane, with a harmonic mean of 17.4. Their density-of-states mass, with all bands and valleys, is 9.55 mₑ. At the edge's own wavevector, the next band lies 0.89 eV lower. Among the states within 0.1 eV of the edge, that vertical distance falls to about 0.77 eV.", "The remaining notes are on the crystal's structure and ground state.", "Its volume ends 7% smaller than in the measured structure from which it began. The calculation leaves out thermal and zero-point expansion."], "on_the_method": {"known_error": "We have no test on crystals of molecules or on bands as narrow as its electrons' and holes', whose masses depend strongly on the functional, and whose real carriers often hop as small polarons."}}, "run_times": {"this_property": ["r²SCAN+rVV10 single point with band energies, 5 runs (72 atoms, 18 k-points): from 13 s (bands at 1 k-point) to 1.8 min (bands at 320 k-points) on 16 vCPUs (Intel Xeon), summing to 4.6 min.", "BoltzTraP2, band interpolation and Boltzmann transport (72 atoms, 4 bands, 97 irreducible k-points): 2 s on 4 vCPUs (AMD EPYC).", "Together these used 74 vCPU-minutes."]}}